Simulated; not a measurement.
{"subject": "Diffusion of one Sb adatom at a B step (with a triangular microfacet) of Ir(111)", "series": ["Adatoms at a B step (with a triangular microfacet) of Ir(111), in which the adatom changes", "Sb adatoms at a B step (with a triangular microfacet) of metals' close-packed faces, in which the substrate's metal changes"], "substrate": "The cell has Ir₉₆ and one adatom, in 10.84 × 12.72 Å at 90°, and is 24.9 Å high. It was cut from the fcc crystal (a = 3.834 Å in r²SCAN+rVV10), with close-packed rows along x, and its lowest 48 atoms are held. The slab is the vicinal (3 3 2) face, whose straight steps have no kinks and lie only five or six rows apart. The clean slab was relaxed in each semilocal method, also from one random shake, which found nothing lower by over 0.02 eV. No other reconstruction was tried, whatever the real face does.", "method": {"r²SCAN+rVV10": "Plane-wave PAW in the DFT code, with a cutoff of 570 eV (the middle of a smooth one), 3 × 3 k-points centred on Γ, Gaussian smearing of 0.15 eV extrapolated to zero, and a dipole correction. Sites and saddles were run without spin, unless a test of each found a lower magnetic state. Each site and saddle is converged to 0.03 eV/Å on DFT's own forces, and each saddle's DFT curvature along its path is negative or nearly zero, unless a doubt says otherwise. Forces had an SCF tolerance of 1e-6 eV an atom, which is looser than the default. Each energy had the default, and the program's search for lower electronic states.", "PBEsol": "Converged in the same way at its own lattice constant (-0.1%), with a cutoff of 420 eV. Its points began at r²SCAN+rVV10's, and it had no search of its own for other sites or paths.", "RPBE": "Converged in the same way at its own lattice constant (+1.4%), with a cutoff of 420 eV. Its points began at r²SCAN+rVV10's, and it had no search of its own for other sites or paths.", "search": "The learned potential PET-MAD-S v1.6.0, corrected to this case's 37 r²SCAN+rVV10 points, proposed the structures. From 19 unlike places it found 8 sites and traced 6 paths between sites, and 3 exchanges with one surface atom, of which DFT followed the lowest if it came within about 0.6 eV of the hops. Every energy here is DFT's, but which sites a saddle joins, and the stability of each point in other directions, rest on that corrected potential. An exchange that DFT didn't follow can still end far below the adatom's lowest site.", "left_out": "The energies have no zero-point or thermal part, and no spin–orbit coupling. The cell is neutral, and the surface has no defects but those named."}, "known_errors": ["Against 5 measured barriers along steps, r²SCAN+rVV10's median error is 35% (0.27 eV), and against 10 measured Ehrlich–Schwoebel barriers it is 0.15 eV (120% of their mean size), with 0.68 eV the worst. PBEsol's are 39% and 136%, and RPBE's 30% and 98%. Always guessing the median measured value would err by 18% and 0.05 eV (44%), so both miss our marks. It was noticed afterwards that one measured descent probably counts from a trap at the step's brink. Counted so, r²SCAN+rVV10's median error falls to 0.10 eV (85%), which still misses. Real steps have kinks, at which descent can be easier. On flat faces, mostly of metals, r²SCAN+rVV10's barriers have a median error of 26% against 87 measurements, which misses our mark of 20%.", "Against 26 measured adsorption energies of metal atoms, nearly all on metals, r²SCAN+rVV10's median error is 26% (0.53 eV; always guessing the measured median gives 15%), and it binds too strongly in 21. That misses our mark of 10%.", "A harder search from other starts, begun on another potential, was made for 7 random cases of this sort (1 slower one had not ended, and may do worse). It changed none of 27 barriers by over 0.03 eV, and 1 more had a value in only one of the searches. Rearranged structures are only met by chance, and it met one over 0.1 eV below the usual search's lowest in none of those cases.", "In 4 random cases at steps, one more layer with a finer k-mesh and more vacuum changed barriers by a mean of 0.02 eV (4% of their mean size) and at most 0.05 eV, and adsorption energies by a mean of 0.01 eV (1% or less of their mean size) and at most 0.01 eV. It changed one case's Ehrlich–Schwoebel barriers by more, from +0.09 to -0.06 eV by a hop, and from -0.07 to -0.16 by exchange. Wider terraces weren't tried. "], "meanings": "An adsorption energy is from the clean slab and the free atom, and is negative where the atom binds. The terrace's hop runs along the step, between the first and second rows behind the edge's own. A barrier for descending counts from the lowest site at the brink, or from the terrace's if the brink has none. An Ehrlich–Schwoebel barrier is the descent's saddle less that of the terrace's hop. In an exchange the adatom takes the place of an atom of the edge, and pushes it out to the step's foot. Exchange on the terrace and along the foot isn't covered, though on some (100) faces it is the terrace's easier move.", "doubts": ["Some of these results are doubtful; see the notes after them."], "energies_eV": {"barrier for hopping on the terrace": {"r²SCAN+rVV10": 0.34, "PBEsol": 0.31, "RPBE": 0.3}, "barrier for hopping along the step's foot": {"r²SCAN+rVV10": 0.69, "PBEsol": 0.689, "RPBE": 0.586}, "barrier for descending by a hop": {"r²SCAN+rVV10": 0.617, "PBEsol": 0.623, "RPBE": 0.564}, "Ehrlich–Schwoebel barrier, by a hop": {"r²SCAN+rVV10": 0.108, "PBEsol": 0.115, "RPBE": 0.072}, "energy at the step's foot, from the terrace": {"r²SCAN+rVV10": -0.643, "PBEsol": -0.697, "RPBE": -0.465}, "adsorption energy at the step's foot": {"r²SCAN+rVV10": -5.476, "PBEsol": -5.693, "RPBE": -4.489}}, "agreement_between_methods": ["The barrier for hopping along the step's foot spans 0.104 eV among these 3 methods, or 16% of their mean size.", "The adsorption energy at the step's foot spans 1.204 eV among these 3 methods, or 23% of their mean size.", "They agree on the sign of each energy that more than one of them gives."], "rates_per_second": {"about": "At 25, 100, 250 and 400 °C, for crossing one copy of that saddle from the site that its barrier counts from, by transition-state theory with no tunnelling or recrossing. Every method takes r²SCAN+rVV10's prefactors, which treat the adatom alone, on a held slab, as a quantum harmonic oscillator. The prefactors haven't been checked against measurements, and an error of 0.1 eV in a barrier changes a rate 49-fold at 25 °C and 5.6-fold at 400 °C.", "hopping on the terrace": {"prefactor": "2.2e12, 2.2e12, 2.2e12, 2.2e12 (from vibrations of 2.7, 2.8 and 5.8 THz at the site, and 3.4 and 5.9 THz across the saddle)", "r²SCAN+rVV10": "4.0e6, 5.7e7, 1.2e9, 6.3e9", "PBEsol": "1.3e7, 1.4e8, 2.3e9, 1.1e10", "RPBE": "1.9e7, 2.0e8, 2.9e9, 1.3e10", "fastest_over_slowest": "4.7, 3.5, 2.4, 2"}, "hopping along the step's foot": {"prefactor": "1.4e12, 1.4e12, 1.4e12, 1.4e12 (from vibrations of 2.1, 3.2 and 4.6 THz at the site, and 4.3 and 4.9 THz across the saddle)", "r²SCAN+rVV10": "3.1e0, 6.9e2, 3.2e5, 9.8e6", "PBEsol": "3.2e0, 7.1e2, 3.3e5, 1.0e7", "RPBE": "1.8e2, 1.7e4, 3.3e6, 5.9e7", "fastest_over_slowest": "57, 25, 10, 6"}, "descending by a hop": {"prefactor": "2.2e12, 2.2e12, 2.2e12, 2.2e12 (from vibrations of 2.7, 2.8 and 5.8 THz at the site, and 3.4 and 5.8 THz across the saddle)", "r²SCAN+rVV10": "8.2e1, 1.0e4, 2.5e6, 5.3e7", "PBEsol": "6.5e1, 8.5e3, 2.2e6, 4.8e7", "RPBE": "6.5e2, 5.3e4, 8.1e6, 1.3e8", "fastest_over_slowest": "9.9, 6.3, 3.7, 2.8"}}, "sites_and_saddles_in_r²SCAN+rVV10": {"terrace site": {"nearest_neighbours_A": "3 Ir at 2.61", "distance_beyond_the_edge's_row_A": -3.81, "height_over_the_edge's_row_A": 2.17, "most_displaced_atom_of_the_slab": "Ir, by 0.10 Å", "adatom's_Bader_charge_e": 0.6, "adatom's_Hirshfeld_moment_muB": 0.0, "change_in_the_work_function_eV": -0.27, "atoms_around_the_adatom_A": "Sb 0.00 0.00 0.00; Ir -1.41 -0.41 -2.16; Ir 1.41 -0.41 -2.16; Ir 0.00 1.95 -1.74; Ir 0.00 -2.71 -2.63; Ir -2.73 1.92 -1.83; Ir 2.73 1.92 -1.83"}, "saddle on the terrace": {"energy_over_the_terrace_site_eV": 0.34, "nearest_neighbours_A": "2 Ir at 2.55", "distance_beyond_the_edge's_row_A": -3.4, "height_over_the_edge's_row_A": 2.18, "most_displaced_atom_of_the_slab": "Ir, by 0.09 Å", "adatom's_Bader_charge_e": 0.58, "adatom's_Hirshfeld_moment_muB": 0.0, "change_in_the_work_function_eV": -0.3, "adatom's_rough_share_of_the_motion_along_the_path": 0.92, "atoms_around_the_adatom_A": "Sb 0.00 0.00 0.00; Ir -0.71 -0.83 -2.30; Ir 0.72 1.57 -1.87; Ir -2.03 1.50 -1.86; Ir 2.06 -0.79 -2.24; Ir -0.68 3.77 -1.55; Ir -3.41 -0.78 -2.31; Ir 0.69 -3.11 -2.72"}, "site at the brink": {"energy_over_the_terrace_site_eV": -0.169, "nearest_neighbours_A": "1 Ir at 2.61, 2 Ir at 2.62", "distance_beyond_the_edge's_row_A": -0.63, "height_over_the_edge's_row_A": 2.14, "most_displaced_atom_of_the_slab": "Ir, by 0.07 Å", "adatom's_Bader_charge_e": 0.51, "adatom's_Hirshfeld_moment_muB": 0.0, "change_in_the_work_function_eV": -0.22, "atoms_around_the_adatom_A": "Sb 0.00 0.00 0.00; Ir 0.00 -1.26 -2.28; Ir 1.40 1.02 -1.97; Ir -1.40 1.02 -1.97; Ir 2.75 -1.25 -2.35; Ir -2.75 -1.25 -2.35"}, "saddle of the descent by a hop": {"energy_over_the_terrace_site_eV": 0.448, "nearest_neighbours_A": "2 Ir at 2.51", "distance_beyond_the_edge's_row_A": 1.29, "height_over_the_edge's_row_A": 1.68, "most_displaced_atom_of_the_slab": "Ir, by 0.13 Å", "adatom's_Bader_charge_e": 0.49, "adatom's_Hirshfeld_moment_muB": 0.0, "change_in_the_work_function_eV": -0.2, "adatom's_rough_share_of_the_motion_along_the_path": 1.0, "atoms_around_the_adatom_A": "Sb 0.00 0.00 0.00; Ir -1.46 -0.94 -1.81; Ir 1.46 -0.94 -1.81; Ir 0.00 0.33 -3.75; Ir 0.00 -3.21 -2.24; Ir -1.35 2.64 -3.43; Ir 1.35 2.64 -3.43"}, "site at the step's foot": {"energy_over_the_terrace_site_eV": -0.643, "nearest_neighbours_A": "1 Ir at 2.70, 2 Ir at 2.76, 2 Ir at 2.77", "distance_beyond_the_edge's_row_A": 2.4, "height_over_the_edge's_row_A": 0.13, "most_displaced_atom_of_the_slab": "Ir, by 0.11 Å", "adatom's_Bader_charge_e": 0.54, "adatom's_Hirshfeld_moment_muB": 0.0, "change_in_the_work_function_eV": -0.09, "atoms_around_the_adatom_A": "Sb 0.00 0.00 0.00; Ir 0.00 -1.07 -2.48; Ir 1.38 -2.33 -0.51; Ir -1.38 -2.33 -0.51; Ir -1.38 1.28 -2.04; Ir 1.38 1.28 -2.04; Ir -2.74 -1.03 -2.39; Ir 2.74 -1.03 -2.39; Ir 0.00 3.58 -1.68"}, "saddle along the step's foot": {"energy_over_the_terrace_site_eV": 0.047, "nearest_neighbours_A": "1 Ir at 2.52, 1 Ir at 2.55", "distance_beyond_the_edge's_row_A": 2.45, "height_over_the_edge's_row_A": 0.27, "most_displaced_atom_of_the_slab": "Ir, by 0.09 Å", "adatom's_Bader_charge_e": 0.63, "adatom's_Hirshfeld_moment_muB": 0.0, "change_in_the_work_function_eV": -0.15, "adatom's_rough_share_of_the_motion_along_the_path": 0.97, "atoms_around_the_adatom_A": "Sb 0.00 0.00 0.00; Ir 0.00 -2.44 -0.64; Ir 0.00 1.28 -2.21; Ir 1.37 -1.06 -2.56; Ir -1.37 -1.06 -2.56; Ir 2.74 -2.38 -0.67; Ir -2.74 -2.38 -0.67; Ir -2.73 1.26 -2.25; Ir 2.73 1.26 -2.25"}}, "clean_surface": {"work_function_eV": {"r²SCAN+rVV10": 5.41, "PBEsol": 5.41, "RPBE": 5.15}}, "free_atom": {"moment_muB": {"r²SCAN+rVV10": 3.0, "PBEsol": 3.0, "RPBE": 3.0}}, "notes_on_the_results": {"doubts": ["For the terrace site, saddle on the terrace, saddle along the step's foot and clean slab, the program warned in r²SCAN+rVV10 that it couldn't rule out a lower magnetic state."]}, "run_times": ["r²SCAN+rVV10 relaxation of a bulk metal in the DFT code (1 atoms): 12 s on 8 vCPUs (AMD EPYC).", "r²SCAN+rVV10 relaxation of a clean slab (96 atoms): 2,454 s on 16 vCPUs (AMD EPYC).", "search for sites and paths on the learned potential PET-MAD-S v1.6.0 (97 atoms): 451 s on 8 vCPUs (AMD EPYC).", "r²SCAN+rVV10 single points that steer the search in the DFT code, 5 runs (97 atoms): 16 to 31 s each on one H100.", "search for sites and paths on the learned potential PET-MAD-S v1.6.0, corrected to the DFT points so far, 3 runs (97 atoms): 231 to 771 s each on 8 vCPUs (AMD EPYC, Intel Xeon).", "r²SCAN+rVV10 points that settle a minimum, and its search for lower states, in the DFT code, 4 runs (97 atoms): 97 to 131 s each on one H100.", "r²SCAN+rVV10 points that settle a saddle, and its search for lower states, in the DFT code, 3 runs (97 atoms): 107 to 146 s each on one H100.", "r²SCAN+rVV10 single point of a clean slab, with the search for lower states, in the DFT code (96 atoms): 2,422 s on 16 vCPUs (AMD EPYC).", "r²SCAN+rVV10 states of a free atom in the DFT code (1 atoms): 58 s on 8 vCPUs (AMD EPYC).", "r²SCAN+rVV10 single points for the adatom's vibrations in the DFT code, 6 runs (97 atoms): 32 to 35 s each on one H100.", "PBEsol relaxation of a bulk metal in the DFT code (1 atoms): 8 s on 8 vCPUs (AMD EPYC).", "PBEsol relaxation of a clean slab, 2 runs (96 atoms): 67 to 348 s each on 16 vCPUs (AMD EPYC).", "PBEsol single point of a clean slab, with the search for lower states, in the DFT code (96 atoms): 370 s on 16 vCPUs (AMD EPYC).", "PBEsol states of a free atom in the DFT code (1 atoms): 12 s on 8 vCPUs (AMD EPYC).", "PBEsol points that settle a minimum, and its search for lower states, in the DFT code, 3 runs (97 atoms): 31 to 37 s each on one H100.", "PBEsol points that settle a saddle, and its search for lower states, in the DFT code, 3 runs (97 atoms): 35 to 44 s each on one H100.", "RPBE relaxation of a bulk metal in the DFT code (1 atoms): 9 s on 8 vCPUs (AMD EPYC).", "RPBE relaxation of a clean slab, 2 runs (96 atoms): 52 to 372 s each on 16 vCPUs (AMD EPYC).", "RPBE single point of a clean slab, with the search for lower states, in the DFT code (96 atoms): 360 s on 16 vCPUs (AMD EPYC).", "RPBE states of a free atom in the DFT code (1 atoms): 14 s on 8 vCPUs (AMD EPYC).", "RPBE points that settle a minimum, and its search for lower states, in the DFT code, 3 runs (97 atoms): 35 to 38 s each on one H100.", "RPBE points that settle a saddle, and its search for lower states, in the DFT code, 3 runs (97 atoms): 35 to 52 s each on one H100."]}